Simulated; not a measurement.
{"formula": "Na4TiS4", "space_group": "P-42_1c", "property": "spin–orbit splittings at the band edges", "method": {"name": "r²SCAN with spin–orbit coupling", "program": "dft", "known_error": "In our tests on 11 semiconductors with no atom heavier than tellurium, r²SCAN's split-off energies were typically 5% under the measured ones (in Carrier and Wei, arXiv:cond-mat/0403409), while its gaps are usually too narrow, and its spin splittings have had only one test against measurement (Sakano et al., arXiv:1205.3005)."}, "notes": ["The bands, and so the gap, were made self-consistent with spin–orbit coupling, with no atom moved.", "Coordinates of k are in the reciprocal axes of the conventional cell.", "The remaining notes are on the crystal's structure and ground state.", "The gap in r²SCAN is typically 20 to 30% too narrow, by our tests."], "caution": "The crystal's structure or ground state is in some doubt; see the notes after the results.", "values": {"r²SCAN_gap_without_the_coupling_eV": 2.59, "r²SCAN_gap_with_the_coupling_eV": 2.58, "valence_top_at": "near k = (0.08, 0.08, 0)", "conduction_bottom_at": "Γ", "valence_spin_splitting_meV": 18, "valence_spin_splitting_coefficient_α_eV_Å": "under 0.05", "conduction_spin_splitting_meV": 0, "conduction_spin_splitting_coefficient_α_eV_Å": "under 0.05"}, "structure": {"cell": {"a": 7.743, "c": 6.864}, "sites": [["Na", "8e", 0.0904, 0.3008, 0.4664], ["Ti", "2a", 0, 0, 0], ["S", "8e", 0.0855, 0.7698, 0.8173]], "relaxed_in": "r²SCAN", "starting_structure": "a calculated one from the Open Quantum Materials Database"}, "ground_state": {"method": "r²SCAN", "program": "dft", "energy_above_hull_meV_per_atom": 15, "magnetic_order": "none"}, "notes_on_the_results": {"notes": ["Without the coupling, neither edge is a threefold level that lies clear of the other bands, so no split-off energy is given.", "Spins at the valence edge: the band's two branches lie 18 meV apart. The edge lies 0.096 Å⁻¹ from Γ, where time reversal makes them meet, and 17 meV higher than the band there. Near Γ they have no splitting that is linear in k, or one with a coefficient under 0.05 eV Å. The fit gives about 0.010, which is too small to be resolved here.", "Spins at the conduction edge: the band's two branches lie within 1 meV of each other. Near Γ they have no splitting that is linear in k, or one with a coefficient under 0.05 eV Å.", "The remaining notes are on the crystal's structure and ground state.", "The crystal lies 15 meV per atom above another structure of this formula, one built by analogy with a form of Na₄TiO₄, in space group P-1."]}, "run_times": {"this_property": ["r²SCAN+SOC single point with band energies (18 atoms, 36 k-points, with a search for the band edges over many further k-points): 27 s on 16 vCPUs (AMD EPYC)."]}}